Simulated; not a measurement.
{"formula": "BaSrMgSbP", "space_group": "Cmc2_1", "property": "large polarons", "method": {"name": "r²SCAN+rVV10, by Fröhlich's model and Feynman's solution of it, from the band masses, the Born charges and the vibrations at Γ, with the response to a field in r²SCAN", "program": "dft", "known_error": "In our tests on six simple semiconductors and halides, the electrons' coupling lay within 20% of the value that follows from measurements in five (listed by Devreese, arXiv:cond-mat/0004497) and was half of it in CuCl (whose measured phonon we took from memory), and holes, edges of d or f bands and compounds of Pb, Bi or Po weren't tested."}, "notes": ["Spin–orbit coupling is left out. Where an edge is made of the levels of Sb, other than s levels, it can change that carrier's mass severalfold, and the other values change with the mass.", "Masses are in electron masses, at the polar phonons' energy from each band edge, and α is the Fröhlich coupling. The model leaves out short-range forces, which can trap a carrier whatever its α.", "Here k is in the reciprocal vectors of the cell that is given.", "The remaining notes are on the crystal's structure and ground state.", "Without spin–orbit coupling, a narrow gap in r²SCAN+rVV10 of a compound of Sb, Te, Hg or Tl can be too wide as well as too narrow."], "caution": "Some of these results are doubtful; see the notes after them.", "structure": {"cell": {"a": 4.579, "b": 17.342, "c": 8.055}, "sites": [["Ba", "4a", 0, 0.2185, 0], ["Sr", "4a", 0, 0.0365, 0.3668], ["Mg", "4a", 0, 0.4062, 0.2059], ["Sb", "4a", 0, 0.4329, 0.572], ["P", "4a", 0, 0.1592, 0.6277]], "relaxed_in": "r²SCAN+rVV10", "starting_structure": "a calculated one from the Open Quantum Materials Database"}, "values": {"electron_frohlich_coupling": 0.922, "electron_polaron_binding_meV": 23, "electron_polaron_mass_m_e": 0.44, "hole_frohlich_coupling": 1.09, "hole_polaron_binding_meV": 27, "hole_polaron_mass_m_e": 0.6, "mean_longitudinal_polar_phonon_meV": 25}, "ground_state": {"method": "r²SCAN+rVV10", "program": "dft", "energy_above_hull_meV_per_atom": 19, "magnetic_order": "none"}, "notes_on_the_results": {"notes": ["ε∞ is 8.01 and ε₀ is 14.7, and 1/ε∞ − 1/ε₀, as a mean over directions, is 0.0569. The longitudinal polar modes that screen most lie between 14 and 38 meV.", "Electrons, at the zone-boundary point k = (0, 1, 0): the conductivity mass is 0.36, and α uses ⟨√m⟩² = 0.44. Summed over the polar modes, α is 0.92, and with a mean phonon of 25 meV the length √(ħ/2mω) is 18.7 Å. The polaron is bound by 23.0 meV, and its mass is 0.44. With the band's anisotropy, the coupling is taken to add to the polaron's mass as α = 1.14 would in a round band. By direction and band, the masses run from about 0.16 to 0.99 or more, so one mass stands for them only roughly.", "Holes, at Γ: the conductivity mass is 0.46, and α uses ⟨√m⟩² = 0.61. Summed over the polar modes, α is 1.09, and with a mean phonon of 25 meV the length √(ħ/2mω) is 15.9 Å. The polaron is bound by 27.2 meV, and its mass is 0.60. With the band's anisotropy, the coupling is taken to add to the polaron's mass as α = 1.44 would in a round band. By direction and band, the masses run from about 0.19 to 1.6 or more, so one mass stands for them only roughly.", "With so narrow a calculated gap, ε∞ and a light band's mass can be far off, and the polarons' values with them."]}, "run_times": {"this_property": ["r²SCAN+rVV10 finite-difference Γ-point phonons with their ground state (10 atoms, 80 k-points): 73 s on 16 vCPUs (AMD EPYC).", "r²SCAN DFPT permittivity and Born charges with their ground state (10 atoms, 80 k-points, 640-point k-mesh for the density and further k-points of its own for the field's response): 97 s on 16 vCPUs (AMD EPYC).", "r²SCAN+rVV10 single point with band energies, 2 runs (10 atoms, 80 k-points, bands at 56 k-points): 11 to 14 s each on 16 vCPUs (AMD EPYC).", "Together these used 52 vCPU-minutes."]}}